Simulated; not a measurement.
{"formula": "NaSi", "space_group": "C2/c", "property": "refractive index and optical absorption", "method": {"name": "r²SCAN by independent particles, moved to HSE06's gap, without excitons, local fields, phonons or spin–orbit coupling", "program": "dft", "known_error": "In our tests on 54 crystals with direct gaps over 1.2 eV, it missed the refractive index measured below the gap by 3% on average, while Abbe numbers were about a quarter too high, and absorption near the edge was often only half the measured."}, "notes": ["The onsets share the error of HSE06's gap. In our tests on 150 semiconductors to which it gave 1 to 4 eV, HSE06 missed the measured gap by 0.3 eV on average, and was up to about 1 eV too narrow in ionic ones.", "Coordinates of k are in the reciprocal axes of the conventional cell.", "The remaining notes are on the crystal's structure and ground state.", "The gap in r²SCAN is typically 20 to 30% too narrow, by our tests."], "caution": "Some of these results are doubtful; see the notes after them.", "structure": {"cell": {"a": 12.096, "b": 6.43, "c": 11.062, "beta": 118.26}, "sites": [["Na", "8f", 0.1348, 0.0907, 0.4563], ["Na", "8f", 0.1455, 0.3358, 0.1439], ["Si", "8f", 0.0644, 0.1973, 0.6912], ["Si", "8f", 0.0951, 0.4557, 0.8583]], "relaxed_in": "r²SCAN", "starting_structure": "a measured one from the Crystallography Open Database"}, "values": {"refractive_index_at_long_wavelengths": 3.02, "electronic_permittivity": 9.11, "refractive_index_at_589_nm": 3.92, "refractive_index_at_589_nm_by_polarisation": {"along b": 3.79, "at 55° from a": 3.82, "at 27° from c": 4.13}, "birefringence_at_long_wavelengths": 0.087, "birefringence_at_589_nm": 0.335, "abbe_number": null, "onset_of_direct_absorption_at_1_per_μm_eV": 1.83, "onset_above_band_gap_eV": 0.15, "onset_of_direct_absorption_at_10_per_μm_eV": 2.16, "direct_absorption_at_589_nm_per_μm": 9.0, "efficiency_of_an_ideal_solar_cell_0.5_μm_thick_by_direct_absorption_percent": 24.3}, "ground_state": {"method": "r²SCAN", "program": "dft", "energy_above_hull_meV_per_atom": 0, "magnetic_order": "none"}, "notes_on_the_results": {"notes": ["Every transition is moved up by 0.17 eV, which makes the least direct gap 1.77 eV, as in HSE06. The band gap in HSE06 is 1.68 eV, and without phonons nothing is absorbed between the two.", "The transition across r²SCAN's least direct gap, at a point near k = (0.56, 0.51, −0.34), is weak: its Kane energy 2|p|²/m is 0.47 eV, as a mean over polarisations. The first transition at that point whose mean Kane energy is 1 eV or more lies 0.13 eV higher.", "Some polarisation reaches 1 per μm at 1.78 eV, and at 1.86 eV all of them do, a spread of 0.08 eV. The first polarisation lies at 46° from c and the last at 30° from c, 77° apart.", "Up to 9 eV, the mean ε₂, smoothed, has a peak of 18 at 3.5 eV.", "Light of 589 nm lies above the direct gap, so the index there is the real part of a complex one, which we haven't tested and which can change fast with the wavelength. The mean index rises by 0.3793 from 656 to 486 nm, for an Abbe number of 7.7, which doesn't count, since the crystal absorbs at or near those wavelengths.", "Sunlight (AM1.5G) offers 23.1 mA/cm² above the band gap of 1.68 eV, of which a film 500 nm thick on a mirror, with no reflection at its front, absorbs 19.2 by direct transitions. With only the radiative loss of a perfect absorber with that gap, a film's efficiency would be 24.3%."]}, "run_times": {"this_property": ["HSE06 single point with band energies (16 atoms, 60 k-points, bands at 7 k-points): 31 s on 32 vCPUs (AMD EPYC).", "r²SCAN single point with independent-particle optics, 2 runs (16 atoms, 48 k-points): 15 s (1 k-point for the optics, 28 empty bands) and 5.8 min (70 empty bands) on 4 vCPUs (AMD EPYC).", "Together these used 41 vCPU-minutes."]}}